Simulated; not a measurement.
{"formula": "CuAs2O6", "space_group": "C2/c", "property": "a calculation that gave no result", "of": {"calculation": "magnetocrystalline anisotropy", "settings": {"functional": "r2SCAN", "self-consistent": false}}, "method": {"name": "magnetocrystalline anisotropy, for the crystal as relaxed in r²SCAN+U (U = 3 eV on Cu)", "program": "dft"}, "notes": ["The remaining notes are on the crystal's structure and ground state.", "In our tests on ten oxides and oxychlorides of divalent Cu, the gap in r²SCAN with a U missed measured ones by 0.4 eV on average, and was from 1.0 too narrow to 0.4 too wide.", "r²SCAN+U can choose the wrong magnetic order, or give one to a crystal that really has none."], "caution": "The crystal's structure or ground state is in some doubt; see the notes after the results.", "structure": {"cell": {"a": 10.379, "b": 8.989, "c": 5.271, "beta": 111.04}, "sites": [["Cu", "4e", 0, 0.1021, 0.25], ["As", "8f", 0.2182, 0.4011, 0.2535], ["O", "8f", 0.1105, 0.0798, 0.633], ["O", "8f", 0.1441, 0.4969, 0.4551], ["O", "8f", 0.1558, 0.2323, 0.1981]], "relaxed_in": "r²SCAN+U (U = 3 eV on Cu)", "starting_structure": "a calculated one from the Alexandria database"}, "ground_state": {"method": "r²SCAN+U", "program": "dft", "energy_above_hull_meV_per_atom": 30, "magnetic_order": "antiferromagnetic"}, "notes_on_the_results": {"notes": ["The anisotropy is not settled, since second variation couldn't be solved, and self-consistent runs alone aren't made for an order of so low a symmetry. The finest k-mesh has 75 points, with a smearing of 0.05 eV.", "The remaining notes are on the crystal's structure and ground state.", "The crystal lies 30 meV per atom above another structure of this formula, one from Alexandria in space group C2/m."]}, "run_times": {"this_calculation": ["r²SCAN single point with force-theorem magnetic anisotropy, stopped by an error (18 atoms, 45 k-points, spin-polarised): 30 s on 16 vCPUs (AMD EPYC).", "r²SCAN single point (18 atoms, 45 k-points, spin-polarised): 96 s on 4 vCPUs (Intel Xeon).", "r²SCAN single point (18 atoms, 75 k-points, spin-polarised): 16 s on 16 vCPUs (AMD EPYC).", "pymatgen, Ewald sums of magnetic dipoles: 1 s on 4 vCPUs (Intel Xeon).", "Together these used 19 vCPU-minutes."]}}